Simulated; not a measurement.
{"formula": "Ti3FeAs2", "space_group": "P-4m2", "property": "plasma frequency and Fermi velocity", "method": {"name": "r²SCAN", "program": "The DFT code and BoltzTraP2 26.3.1", "known_error": "In our tests on 28 metals, its plasma frequencies missed the measured ones by 13% in the median and were mostly too high, most of all in the magnets Fe and FeSn, at 1.7 and 2.6 times the measured."}, "notes": ["BoltzTraP2 interpolated the bands from 196 irreducible k-points. The sums over the Fermi surface are at 300 K, without spin–orbit coupling, averaged over magnetic domains. The plasma frequency is Drude's, unscreened. All electrons are taken to have one mean free path λ, which isn't calculated. Correlations that make electrons heavier are left out.", "These are the figures of the magnetic order that is given, and can change much with that order.", "The remaining notes are on the crystal's structure and ground state.", "r²SCAN puts the magnetic metals Cr, Fe and Co too low in energy beside many of their compounds, so one that has been made can seem unstable, most of all where that element is among its competing phases.", "r²SCAN can give a metal moments that are too large, or that the real one lacks, and can choose the wrong order."], "caution": "The crystal's structure or ground state is in some doubt; see the notes after the results.", "values": {"plasma_frequency_eV": 2.11, "rms_fermi_velocity_1e5_m_per_s": 1.94, "resistivity_times_mean_free_path_1e-16_ohm_m2": 23.6, "lowest_plasma_frequency_eV": 1.94, "highest_plasma_frequency_eV": 2.19, "resistivity_times_mean_free_path_along_best_axis_1e-16_ohm_m2": 21.9, "resistivity_times_mean_free_path_along_worst_axis_1e-16_ohm_m2": 27.9}, "structure": {"cell": {"a": 3.638, "c": 6.848}, "sites": [["Ti", "1a", 0, 0, 0], ["Ti", "2g", 0, 0.5, 0.3536], ["Fe", "1b", 0.5, 0.5, 0], ["As", "2g", 0, 0.5, 0.7315]], "relaxed_in": "r²SCAN", "starting_structure": "a calculated one, made by putting other elements into a structure from the Materials Project or the Crystallography Open Database and relaxing it with the learned potential PET-OMat"}, "ground_state": {"method": "r²SCAN", "program": "dft", "energy_above_hull_meV_per_atom": 45, "magnetic_order": "antiferromagnetic"}, "notes_on_the_results": {"notes": ["The plasma frequency is 2.19 eV in the ab plane and 1.94 along c, with a root mean square of 2.11. On their own k-mesh, these sums have 0.69 states per eV and atom at the Fermi level.", "The resistivity times λ is 21.9 × 10⁻¹⁶ Ω m² in the ab plane and 27.9 along c, with a harmonic mean of 23.6.", "The remaining notes are on the crystal's structure and ground state.", "In its magnetic order, a distortion strains the crystal by up to 1.4%, which is averaged out in the structure that is given."]}, "run_times": {"this_property": ["r²SCAN single point with band energies, 3 runs (12 atoms, 500 k-points, spin-polarised): from 34 s (bands at 84 k-points) to 68 s (bands at 320 k-points) on 16 vCPUs (AMD EPYC), summing to 2.5 min.", "BoltzTraP2, band interpolation and Boltzmann transport, 2 runs (12 atoms, 14 bands): 4 s (84 irreducible k-points) and 4 s (196 irreducible k-points) on 4 vCPUs (AMD EPYC).", "Together these used 40 vCPU-minutes."]}}